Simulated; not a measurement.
{"series": "Core levels after a step on bare Ta(110): MCl₃ dissociates at its bond to Cl", "what_changes": "the central atom M", "about": "These values are gathered from the members' own records, and the series may have further members that aren't given here. A pair of members is compared in the methods that have both. The methods disagree on it if two put it in opposite orders, each by more than any stated margin, and it's otherwise too close to tell if one is within that margin. Signs are counted likewise. A percentage is null where the mean size is within the margin. Agreement between methods doesn't show that they're right.", "quantities": [{"quantity": "Cl 2p3/2 binding energy from the Fermi level, in eV", "methods_and_checks": ["Plane-wave PAW DFT in VASP 6.6.1, as the difference of total energies with and without a core hole, corrected on a surface for the hole's periodic images. Each functional takes the same structure, which r²SCAN+rVV10 in our DFT code relaxed, mostly from a learned potential's proposal. Each element's binding energies are tied to one measured line, so the functionals' agreement on their size shows little, and it's their changes between members that test them. The runs have a frozen core, and on our test molecules r²SCAN's 2p shifts of Al, Si, P and S were on average 6 to 7% larger than all-electron PySCF's, by up to 0.6 eV, and some metals' were off by as large a share or more. A small shift whose initial- and final-state parts nearly cancel can be off by a larger one. A member with unlike atoms of an element gives the sort that its note names. Unless the quantity names an element, that atom can be of another element from one member to the next, as the one that binds comes first. Outside metals each face has its own zero, its vacuum level, so a change of binding energy between faces includes that of their potentials, and spectra wouldn't show it as it stands. Members can differ in their site and coverage, and their own records have the known errors."], "members": [{"member": "Al (monomer)", "note": "2p3/2 of Cl, bonded to 3 Ta of the surface; its own record has a doubt; its sort is unchecked against measurements", "r²SCAN": 199.73, "RPBE": 199.75, "PBEsol": 199.76}, {"member": "B", "note": "2p3/2 of Cl, bonded to 3 Ta of the surface; its sort is unchecked against measurements", "r²SCAN": 199.71, "RPBE": 199.74, "PBEsol": 199.76}], "agreement": {"margin": 0.1, "all methods": {"on_each_member's_sign": {"agree": 2, "disagree": 0}, "on_each_pair's_order": {"agree": 0, "disagree": 0, "too_close_to_tell": 1}}, "RPBE against r²SCAN": {"on_each_member's_sign": {"agree": 2, "disagree": 0}, "on_each_pair's_order": {"agree": 0, "disagree": 0, "too_close_to_tell": 1}, "mean_difference": 0.025, "mean_absolute_difference_as_percent_of_the_mean_size": 0.0, "mean_absolute_difference_in_changes_between_members_as_percent_of_their_mean_size": null}, "PBEsol against r²SCAN": {"on_each_member's_sign": {"agree": 2, "disagree": 0}, "on_each_pair's_order": {"agree": 0, "disagree": 0, "too_close_to_tell": 1}, "mean_difference": 0.04, "mean_absolute_difference_as_percent_of_the_mean_size": 0.0, "mean_absolute_difference_in_changes_between_members_as_percent_of_their_mean_size": null}}}, {"quantity": "shift from the substrate's own line, of a surface atom that the species has changed, in eV", "methods_and_checks": ["Plane-wave PAW DFT in VASP 6.6.1, as the difference of total energies with and without a core hole, corrected on a surface for the hole's periodic images. Each functional takes the same structure, which r²SCAN+rVV10 in our DFT code relaxed, mostly from a learned potential's proposal. Each element's binding energies are tied to one measured line, so the functionals' agreement on their size shows little, and it's their changes between members that test them. The runs have a frozen core, and on our test molecules r²SCAN's 2p shifts of Al, Si, P and S were on average 6 to 7% larger than all-electron PySCF's, by up to 0.6 eV, and some metals' were off by as large a share or more. A small shift whose initial- and final-state parts nearly cancel can be off by a larger one. A member with unlike atoms of an element gives the sort that its note names. Unless the quantity names an element, that atom can be of another element from one member to the next, as the one that binds comes first. Outside metals each face has its own zero, its vacuum level, so a change of binding energy between faces includes that of their potentials, and spectra wouldn't show it as it stands. Members can differ in their site and coverage, and their own records have the known errors."], "members": [{"member": "Al (monomer)", "note": "4f7/2 of surface Ta bonded to 10 Ta, and to Cl and Al of the species; its own record has a doubt; its sort is unchecked against measurements", "r²SCAN": 0.51, "RPBE": 0.49, "PBEsol": 0.5}, {"member": "B", "note": "4f7/2 of surface Ta bonded to 10 Ta, and to B of the species; its sort is unchecked against measurements", "r²SCAN": 0.39, "RPBE": 0.36, "PBEsol": 0.36}], "agreement": {"margin": 0.1, "all methods": {"on_each_member's_sign": {"agree": 2, "disagree": 0}, "on_each_pair's_order": {"agree": 1, "disagree": 0}}, "RPBE against r²SCAN": {"on_each_member's_sign": {"agree": 2, "disagree": 0}, "on_each_pair's_order": {"agree": 1, "disagree": 0}, "mean_difference": -0.025, "mean_absolute_difference_as_percent_of_the_mean_size": 5.6, "mean_absolute_difference_in_changes_between_members_as_percent_of_their_mean_size": 8.3}, "PBEsol against r²SCAN": {"on_each_member's_sign": {"agree": 2, "disagree": 0}, "on_each_pair's_order": {"agree": 1, "disagree": 0}, "mean_difference": -0.02, "mean_absolute_difference_as_percent_of_the_mean_size": 4.4, "mean_absolute_difference_in_changes_between_members_as_percent_of_their_mean_size": 16.7}}}]}